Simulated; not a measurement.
{"formula": "Ni3TeO6", "space_group": "R3", "property": "sound speeds, the Debye temperature, and rough estimates of the thermal conductivity", "method": {"name": "Christoffel's equation for sound, starting from the crystal as relaxed in r²SCAN+U (U = 2.4 eV on Ni)", "program": "dft", "run_in": "r²SCAN+U", "by_quantity": ["Debye temperature, longitudinal speed of sound, transverse speed of sound: r²SCAN+U, from the elastic constants"], "in_general": "The elastic constants, from strained cells in the ground state's own method, give the speeds and the Debye temperature. Cahill's model gives the conductivity of a glass, and Slack's formula a rough one for the crystal, with no scattering calculated and the anharmonicity guessed from Poisson's ratio. In our test on 51 measured crystals, with r²SCAN's elastic constants, Slack's was typically off by a factor of 2.6, either way. The ground state's own program gives the stresses. Our own scripts fit the elastic constants to them, and apply the published formulas."}, "values": {"longitudinal_sound_speed_of_a_polycrystal_in_km/s": 6.84, "shear_sound_speed_of_a_polycrystal_in_km/s": 3.69, "Debye_mean_of_the_sound_speeds_in_km/s": 4.11, "highest_sound_speed_in_any_direction_in_km/s": 7.02, "lowest_sound_speed_in_any_direction_in_km/s": 3.59, "acoustic_impedance_of_a_polycrystal_in_MRayl": 43.5, "Debye_temperature_from_the_elastic_constants_in_K": 561, "least_lattice_thermal_conductivity_at_300_K_by_Cahill's_model_in_W/(m_K)": 1.32, "lattice_thermal_conductivity_at_300_K_by_Slack's_formula_in_W/(m_K)": 11.3}, "structure": {"cell": {"a": 5.117, "c": 13.805}, "sites": [["Ni", "3a", 0, 0, 0], ["Ni", "3a", 0, 0, 0.2026], ["Ni", "3a", 0, 0, 0.4933], ["Te", "3a", 0, 0, 0.694], ["O", "9b", 0.0309, 0.6916, 0.7641], ["O", "9b", 0.0406, 0.3706, 0.2694]], "relaxed_in": "r²SCAN+U (U = 2.4 eV on Ni)", "starting_structure": "a measured one from the Crystallography Open Database"}, "notes_on_the_results": {"notes": ["Sound, from the elastic constants by the DFT code's r²SCAN+U: in a polycrystal 6.84 km/s lengthwise and 3.69 in shear, from a bulk modulus of 182 GPa, a shear modulus of 86.5 GPa and a density of 6.36 g/cm³. Its acoustic impedance is 43.5 MRayl.", "The three waves' speeds in km/s are 7.01, 3.76 and 3.59 along a; 6.57, 3.66 and 3.66 along c. Over all directions they range from 3.59 to 7.02.", "Debye temperature: 561 K, from a mean speed of 4.11 km/s, which is over the single crystal's directions and weights the slowest waves most.", "Cahill's model gives 1.32 W/(m K) at 300 K for the conductivity that its lattice would have as a glass, which is roughly the least that it could have.", "Slack's formula gives 11 W/(m K) at 300 K, for 10 atoms in the primitive cell and a Grüneisen parameter of 1.74, which is only guessed from Poisson's ratio, 0.29. No scattering of phonons was calculated."]}, "run_times": {"this_calculation": ["r²SCAN+U relaxation in a fixed cell for the elastic constants, 5 runs (20 atoms, 108 k-points, spin-polarised): from 18 s (2 steps) to 61 s (4 steps) on 16 vCPUs, summing to 4.1 min."]}}